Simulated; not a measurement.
{"series": "Capture at the levels of Si_Hf–W_Hf in monoclinic HfO₂", "what_changes": "the charge", "about": "These values are gathered from the members' own records, and the series may have further members that aren't given here. A pair of members is compared in the methods that have both. The methods disagree on it if two put it in opposite orders, each by more than any stated margin, and it's otherwise too close to tell if one is within that margin. Signs are counted likewise. A percentage is null where the mean size is within the margin. Agreement between methods doesn't show that they're right.", "quantities": [{"quantity": "the level above the valence band, in eV", "methods_and_checks": ["DFT, in supercells of 120 to 224 sites, with the screened hybrid HSE06, r²SCAN with 1/ε∞ of exact exchange (DD-r²SCAN), the middle-range hybrid HISS and plain r²SCAN. Each has its own band edges and its own curves, along the line between the two charges' minima. A small v is a vacancy. HSE06's levels passed their lab check, missing 55 measured ones, mostly in Si, Ge and GaN, by 0.13 eV on average (10% of the gap), while HISS's and r²SCAN's failed it. HSE06's differences within a host missed by 0.14 eV, nearly their own mean size, its only three in oxides were about 0.4 eV too shallow, and no gate oxide or silicon nitride was checked."], "members": [{"member": "(+3/+2)", "note": "Its own record has further notes. It's outside the gap in r²SCAN. The search for starts, in HSE06 or r²SCAN, met a state well under its own lowest Si_Hf–W_Hf(+3), at this charge or another, in which the host had rearranged further or another defect had formed. That state wasn't taken as a start.", "HSE06": 0.23, "DD-r²SCAN": 0.69, "HISS": 0.65, "r²SCAN": -0.37}, {"member": "(+2/+1)", "HSE06": 3.17, "DD-r²SCAN": 3.5, "HISS": 3.52, "r²SCAN": 2.56}], "agreement": {"margin": 0.03, "all methods": {"on_each_pair's_order": {"disagree": 0}}, "DD-r²SCAN against HSE06": {"on_each_member's_sign": {"disagree": 0}, "on_each_pair's_order": {"disagree": 0}, "mean_difference": 0.395, "mean_absolute_difference_as_percent_of_the_mean_size": 23.2, "mean_absolute_difference_in_changes_between_members_as_percent_of_their_mean_size": 4.4}, "HISS against HSE06": {"on_each_member's_sign": {"disagree": 0}, "on_each_pair's_order": {"disagree": 0}, "mean_difference": 0.385, "mean_absolute_difference_as_percent_of_the_mean_size": 22.6, "mean_absolute_difference_in_changes_between_members_as_percent_of_their_mean_size": 2.4}, "r²SCAN against HSE06": {"on_each_pair's_order": {"disagree": 0}, "mean_difference": -0.605, "mean_absolute_difference_as_percent_of_the_mean_size": 35.6, "mean_absolute_difference_in_changes_between_members_as_percent_of_their_mean_size": 0.3}}}, {"quantity": "the mean of the two charges' relaxation energies, in eV", "methods_and_checks": ["DFT, in supercells of 120 to 224 sites, with the screened hybrid HSE06, r²SCAN with 1/ε∞ of exact exchange (DD-r²SCAN), the middle-range hybrid HISS and plain r²SCAN. Each has its own band edges and its own curves, along the line between the two charges' minima. A small v is a vacancy. These missed their lab check: 20 in HSE06, mostly in GaN, were too large by 0.17 eV on average (53% of their mean), as an offset and not a factor, though changes within a host were good to 28%."], "members": [{"member": "(+3/+2)", "note": "Its own record has further notes. HSE06's, DD-r²SCAN's and r²SCAN's rest on an extended curve.", "HSE06": 1.31, "DD-r²SCAN": 1.36, "HISS": 1.44}, {"member": "(+2/+1)", "HSE06": 0.92, "DD-r²SCAN": 0.96, "r²SCAN": 0.84}]}, {"quantity": "the classical barrier to capturing an electron, in eV, where the level is in the gap and the curves give one under 2.5", "methods_and_checks": ["DFT, in supercells of 120 to 224 sites, with the screened hybrid HSE06, r²SCAN with 1/ε∞ of exact exchange (DD-r²SCAN), the middle-range hybrid HISS and plain r²SCAN. Each has its own band edges and its own curves, along the line between the two charges' minima. A small v is a vacancy. These missed their lab check: half of 16 in HSE06 were 0.12 to 2.3 eV where the measured activation energy is under 0.09, so a high one doesn't show that the real capture is slow."], "members": [{"member": "(+3/+2)", "note": "Its own record has further notes. HSE06's rests on an extended curve."}, {"member": "(+2/+1)", "note": "DD-r²SCAN's and r²SCAN's rest on an extended curve."}]}, {"quantity": "the classical barrier to capturing a hole, in eV, where the level is in the gap and the curves give one under 2.5", "methods_and_checks": ["DFT, in supercells of 120 to 224 sites, with the screened hybrid HSE06, r²SCAN with 1/ε∞ of exact exchange (DD-r²SCAN), the middle-range hybrid HISS and plain r²SCAN. Each has its own band edges and its own curves, along the line between the two charges' minima. A small v is a vacancy. These missed their lab check: half of 16 in HSE06 were 0.12 to 2.3 eV where the measured activation energy is under 0.09, so a high one doesn't show that the real capture is slow."], "members": [{"member": "(+3/+2)", "note": "Its own record has further notes. DD-r²SCAN's rests on an extended curve.", "DD-r²SCAN": 0.07}, {"member": "(+2/+1)"}]}]}